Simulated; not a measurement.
{"material": "amorphous SiO₂/largely crystalline HfO₂ with an oxide layer of 50% In and 50% Nb, at 10.9×10¹⁴ cations/cm²", "family": "thinner and thicker dipole layers between amorphous silica and largely crystalline hafnia", "design": {"dopant": "Nb", "codopant": "In", "share": 50, "cations": 12}, "added_cations_1e14_per_cm2": {"In": 5.44, "Nb": 5.44}, "method": "Learned potentials made this structure. NEP89 quenched the two films, and PET-MAD relaxed them, and then, with every mass set to 25 u, melted the middle of the stack at 5000 K, held it at 3200 K for 4.5 ps, cooled it to 1400 K in 9 ps and then to 100 K, and relaxed it. r²SCAN at 500 eV (PAW, Γ point, dipole correction) then relaxed it for up to 12 steps, towards 0.12 eV/Å. Atoms tagged 0 stayed where the potentials put them, and those tagged 2 moved as one body. The undoped stacks' and crystalline oxides' values were calculated beforehand in the DFT code, with the same PAW files. A threshold shift is the vacuum step of a blank, which is the same stack with a layer of HfO₂, less this stack's. The blank's layer has as many cations as this one. What HSE06 adds to the blank is taken from a blank with eight. No cell was tested for whether bonds still join the silica to the hafnia.", "check_against_measurements": "At this dose the method failed its check. With La, Al and Y, mean shifts from the blank were 0.37 V off, where predicting no shift gives 0.29, though the three came out in the measured order. From the stack with no layer, which wasn't the check's zero, they were 0.20 V off. The measured values were interpolated or scaled from other doses, and the other elements and quantities are unchecked at this one. No measured shift was compared for In. No measured shift was compared for Nb.", "limits": "There is no silicon channel, gate metal or fixed charge, and the layer was put at the interface by hand. The potentials have no explicit long-range electrostatics. PET-MAD's energies favour large dipoles more than r²SCAN's do, so it probably exaggerates differences between layers. The slab's free faces can set its gap. The melt's height is fixed by an assumed volume for each oxide, which the added thickness mostly repeats.", "note": "This is one small glass. Its step scatters from glass to glass by 0.6 to 1.2 V, depending on the layer, so only the mean of many is a prediction. A state's shares are as the DFT code divides it among the atoms, and another division would give other shares.", "zero_of_the_shifts": "The blank only adds HfO₂ to HfO₂, which should shift nothing, yet its vacuum step lies 0.41 ± 0.05 V from that of the stack with no layer, for an unknown cause. So the zero of these shifts is unsure by about that much, and those from the blank were mostly more negative than the measured ones. This layer's mean shift is negative from the blank and positive from the stack with no layer, so the calculation doesn't show which way it moves a threshold.", "threshold_shift_of_all_cells_V": {"mean": -0.185, "standard_error": 0.071, "cells": 127, "mean_from_the_stack_with_no_layer": 0.226}, "r2SCAN": {"vacuum_step_hafnia_less_silica_eV": -1.569, "slab_gap_eV": 2.564, "highest_filled_state_shares": {"O": 0.94, "Si": 0.03, "Hf": 0.0, "In": 0.03, "Nb": 0.0}, "lowest_empty_state_shares": {"O": 0.34, "Si": 0.01, "Hf": 0.01, "In": 0.11, "Nb": 0.53}, "threshold_shift_V": -0.277, "largest_force_left_eV_per_angstrom": 0.141, "dopants": {"In": {"effective_coordination_number": 4.46, "oxygen_bond_angstrom": 2.107, "share_of_its_oxygens_on_Si": 0.73, "share_of_its_oxygens_on_Hf": 0.14}, "Nb": {"effective_coordination_number": 4.55, "oxygen_bond_angstrom": 1.918, "share_of_its_oxygens_on_Si": 0.12, "share_of_its_oxygens_on_Hf": 0.68}}, "Si_O_Si_bridges": 39, "oxygens_on_one_Si": 18, "O_O_bonds": 0}, "structure_from_the_learned_potentials": {"cell_angstrom": [10.5, 10.5, 31.0], "elements": "O O Si O O O O Si Si O O Si O O O Si O O Si Si Si O O Si O O O Si O O Si Si O O O O O Si Si O O O Si Si O O Si O O Si O O O O O O O O O Si O Si Si O O O O Si Si O O Si O Hf O Hf O Hf Hf O O Hf Hf O O O O Hf O O O O O O O Hf O Hf O Hf O Hf O O Hf O O Hf O O O Hf O Hf O O O O O Hf O O O Hf O O O O Hf Hf O Hf Hf Hf O O O Hf O O O O O Hf O O O O O In O O O O O Nb O Nb O O O Nb O Nb O O O O O In O O In In Nb O O In Nb In", "tags": "011101000101001110010010000011001100010010101110111010100001101011110111112211121121222211222112111112122111222222221111121112121221121222211222111111111111111111111111111111111111", "positions_angstrom": [[2.293, 9.936, 7.43], [7.517, 0.662, 10.592], [6.821, 9.465, 14.111], [2.651, 5.52, 10.993], [10.026, 10.475, 7.635], [9.307, 1.927, 12.789], [7.614, 9.796, 6.326], [3.198, 8.731, 6.835], [0.568, 2.601, 8.903], [6.518, 9.05, 12.57], [9.346, 1.275, 5.538], [5.266, 9.008, 11.515], [1.461, 1.271, 8.911], [9.196, 4.045, 5.67], [4.611, 4.207, 12.99], [6.394, 6.495, 10.01], [9.3, 5.29, 15.228], [6.15, 9.936, 8.482], [1.002, 10.329, 8.329], [6.042, 4.851, 12.497], [3.392, 6.002, 7.712], [3.493, 7.612, 7.988], [7.957, 6.864, 10.372], [0.441, 7.893, 6.035], [5.853, 1.203, 6.52], [0.282, 7.858, 7.677], [1.754, 5.787, 7.778], [6.083, 5.442, 6.977], [9.591, 8.761, 11.27], [5.056, 10.361, 10.656], [0.398, 6.431, 8.487], [9.341, 2.633, 6.459], [5.939, 5.222, 10.894], [3.643, 3.028, 10.898], [2.081, 8.043, 5.763], [0.166, 2.857, 7.361], [4.703, 9.292, 6.354], [2.971, 4.26, 10.023], [6.062, 10.117, 6.865], [10.09, 9.16, 5.454], [6.353, 6.196, 13.352], [6.029, 2.026, 8.981], [2.622, 8.494, 13.324], [9.2, 10.286, 6.23], [1.012, 9.401, 9.679], [1.551, 3.772, 9.396], [0.54, 9.537, 11.212], [9.614, 5.577, 7.891], [0.617, 0.567, 11.69], [4.044, 2.758, 12.471], [9.961, 2.406, 10.112], [6.267, 6.156, 8.42], [2.744, 6.977, 13.837], [4.55, 5.86, 6.51], [1.43, 8.633, 12.251], [10.116, 6.56, 5.523], [7.469, 5.895, 6.204], [5.995, 3.833, 6.981], [8.076, 2.392, 7.438], [6.214, 0.534, 9.685], [3.961, 9.038, 12.543], [9.087, 5.544, 6.315], [10.48, 2.092, 11.663], [3.85, 4.76, 8.681], [7.544, 0.426, 14.033], [0.924, 3.276, 12.128], [5.474, 7.751, 10.524], [0.109, 4.398, 15.419], [6.465, 2.39, 7.463], [7.254, 3.818, 12.712], [0.137, 6.604, 10.064], [9.403, 7.176, 10.997], [9.393, 6.715, 17.678], [7.978, 0.916, 21.397], [4.566, 0.661, 23.537], [8.058, 1.922, 25.116], [3.357, 0.588, 19.671], [1.141, 6.091, 21.379], [6.417, 3.568, 20.205], [6.304, 3.074, 25.544], [4.569, 8.548, 19.236], [4.52, 6.006, 21.407], [9.804, 4.508, 24.013], [8.079, 2.338, 19.786], [4.565, 5.91, 23.531], [9.811, 0.632, 25.49], [1.054, 0.666, 23.532], [4.56, 7.17, 25.113], [10.203, 9.165, 17.766], [5.229, 5.322, 19.533], [9.813, 8.323, 25.542], [8.061, 8.638, 23.729], [4.562, 8.637, 23.724], [6.06, 3.051, 18.041], [0.815, 2.263, 19.591], [4.558, 1.923, 25.116], [4.436, 3.041, 20.124], [6.512, 8.919, 20.058], [5.421, 9.605, 14.956], [2.701, 6.075, 15.65], [2.965, 2.758, 17.887], [1.055, 1.923, 25.114], [1.049, 7.621, 19.577], [1.055, 3.39, 23.723], [1.057, 7.174, 25.109], [0.39, 5.101, 19.633], [7.916, 0.683, 16.81], [9.7, 3.517, 20.297], [6.314, 0.632, 25.487], [4.558, 3.384, 23.721], [2.807, 5.881, 25.475], [9.81, 9.76, 24.016], [8.053, 5.916, 23.532], [2.806, 4.504, 24.01], [8.055, 3.389, 23.725], [1.049, 5.914, 23.529], [6.457, 9.955, 21.821], [9.778, 2.054, 21.701], [6.282, 4.811, 21.891], [9.838, 8.848, 20.21], [2.615, 2.128, 21.898], [2.808, 8.32, 25.541], [2.778, 4.914, 21.865], [4.326, 1.391, 21.373], [9.913, 4.735, 21.91], [6.308, 5.881, 25.489], [6.511, 8.874, 17.769], [6.308, 8.322, 25.546], [2.706, 8.987, 20.048], [6.313, 9.756, 24.018], [8.066, 0.665, 23.534], [1.045, 1.007, 21.519], [8.023, 6.284, 21.405], [6.306, 4.507, 24.015], [9.916, 7.282, 21.582], [9.805, 3.074, 25.542], [2.808, 0.631, 25.483], [8.059, 7.17, 25.117], [2.807, 3.072, 25.541], [0.978, 10.2, 19.872], [9.83, 9.998, 21.891], [1.06, 8.64, 23.719], [9.804, 5.882, 25.485], [2.811, 9.756, 24.016], [2.986, 2.064, 13.513], [2.716, 5.589, 18.695], [10.187, 9.899, 15.198], [8.29, 10.12, 19.828], [5.96, 0.518, 19.488], [4.067, 0.458, 14.111], [4.113, 7.55, 16.347], [5.249, 1.63, 12.672], [1.334, 4.938, 14.424], [10.3, 2.847, 15.54], [1.266, 0.796, 16.851], [2.046, 1.321, 18.498], [2.946, 7.335, 21.235], [6.379, 1.234, 17.844], [2.722, 9.469, 17.776], [7.788, 8.345, 14.882], [2.793, 9.988, 21.834], [1.025, 9.45, 16.401], [0.978, 4.908, 16.774], [4.605, 9.018, 17.258], [8.105, 4.845, 20.025], [1.424, 7.442, 16.531], [6.306, 2.12, 21.672], [4.86, 0.534, 16.959], [8.125, 7.682, 19.893], [8.36, 9.026, 16.84], [6.13, 7.318, 21.355], [9.713, 6.348, 12.396], [9.281, 1.28, 14.837], [8.241, 6.363, 13.955], [0.528, 6.305, 18.101], [4.055, 4.845, 16.498], [2.459, 9.504, 14.64], [1.173, 5.273, 12.347], [3.985, 4.393, 18.327], [7.3, 1.811, 12.245]]}, "structure_after_r2SCAN": {"cell_angstrom": [10.5, 10.5, 31.0], "elements": "O O Si O O O O Si Si O O Si O O O Si O O Si Si Si O O Si O O O Si O O Si Si O O O O O Si Si O O O Si Si O O Si O O Si O O O O O O O O O Si O Si Si O O O O Si Si O O Si O Hf O Hf O Hf Hf O O Hf Hf O O O O Hf O O O O O O O Hf O Hf O Hf O Hf O O Hf O O Hf O O O Hf O Hf O O O O O Hf O O O Hf O O O O Hf Hf O Hf Hf Hf O O O Hf O O O O O Hf O O O O O In O O O O O Nb O Nb O O O Nb O Nb O O O O O In O O In In Nb O O In Nb In", "tags": "011101000101001110010010000011001100010010101110111010100001101011110111112211121121222211222112111112122111222222221111121112121221121222211222111111111111111111111111111111111111", "positions_angstrom": [[2.293, 9.936, 7.43], [7.521, 0.685, 10.585], [6.836, 9.475, 13.896], [2.637, 5.552, 10.933], [10.026, 10.475, 7.635], [9.224, 2.123, 12.72], [7.614, 9.796, 6.326], [3.198, 8.731, 6.835], [0.568, 2.601, 8.903], [6.515, 9.029, 12.388], [9.346, 1.275, 5.538], [5.234, 9.031, 11.38], [1.461, 1.271, 8.911], [9.196, 4.045, 5.67], [4.461, 4.286, 12.944], [6.356, 6.514, 9.989], [9.211, 5.187, 14.999], [6.15, 9.936, 8.482], [1.002, 10.329, 8.329], [5.888, 4.931, 12.477], [3.392, 6.002, 7.712], [3.493, 7.612, 7.988], [7.914, 6.859, 10.368], [0.441, 7.893, 6.035], [5.853, 1.203, 6.52], [0.282, 7.858, 7.677], [1.754, 5.787, 7.778], [6.083, 5.442, 6.977], [9.53, 8.781, 11.212], [5.035, 10.435, 10.608], [0.398, 6.431, 8.487], [9.341, 2.633, 6.459], [5.842, 5.266, 10.87], [3.611, 3.035, 10.853], [2.081, 8.043, 5.763], [0.166, 2.857, 7.361], [4.703, 9.292, 6.354], [2.95, 4.273, 9.994], [6.062, 10.117, 6.865], [10.09, 9.16, 5.454], [6.194, 6.284, 13.312], [6.029, 2.026, 8.981], [2.659, 8.538, 13.172], [9.2, 10.286, 6.23], [0.998, 9.42, 9.684], [1.53, 3.79, 9.375], [0.468, 9.569, 11.195], [9.614, 5.577, 7.891], [0.479, 0.595, 11.691], [3.944, 2.815, 12.439], [9.921, 2.432, 10.065], [6.267, 6.156, 8.42], [2.774, 7.042, 13.724], [4.55, 5.86, 6.51], [1.358, 8.679, 12.235], [10.116, 6.56, 5.523], [7.469, 5.895, 6.204], [5.995, 3.833, 6.981], [8.076, 2.392, 7.438], [6.224, 0.549, 9.666], [3.939, 9.009, 12.346], [9.087, 5.544, 6.315], [10.426, 2.146, 11.617], [3.85, 4.76, 8.681], [7.495, 0.457, 13.857], [0.916, 3.303, 12.047], [5.433, 7.793, 10.375], [0.09, 4.444, 15.259], [6.465, 2.39, 7.463], [7.119, 3.917, 12.722], [0.115, 6.614, 10.058], [9.36, 7.194, 10.963], [9.345, 7.009, 17.163], [8.136, 1.37, 20.906], [4.718, 1.13, 23.025], [8.21, 2.392, 24.604], [3.472, 0.994, 19.077], [1.298, 6.563, 20.894], [6.569, 3.987, 19.701], [6.456, 3.543, 25.033], [4.725, 8.906, 18.844], [4.683, 6.463, 20.911], [9.956, 4.978, 23.502], [8.232, 2.778, 19.333], [4.717, 6.38, 23.02], [9.962, 1.102, 24.978], [1.206, 1.136, 23.02], [4.712, 7.64, 24.601], [10.338, 9.36, 17.465], [5.309, 5.723, 19.035], [9.965, 8.793, 25.031], [8.213, 9.108, 23.218], [4.714, 9.107, 23.212], [6.205, 3.387, 17.508], [0.905, 2.698, 19.107], [4.71, 2.392, 24.604], [4.595, 3.394, 19.518], [6.648, 9.329, 19.593], [5.429, 9.558, 14.763], [2.782, 6.061, 15.481], [3.006, 3.148, 17.359], [1.207, 2.393, 24.603], [1.213, 7.986, 19.152], [1.206, 3.86, 23.211], [1.209, 7.643, 24.598], [0.601, 5.538, 19.202], [8.016, 0.929, 16.478], [9.845, 3.97, 19.808], [6.466, 1.102, 24.976], [4.709, 3.854, 23.209], [2.959, 6.35, 24.963], [9.962, 10.23, 23.504], [8.205, 6.386, 23.021], [2.958, 4.973, 23.499], [8.207, 3.859, 23.213], [1.201, 6.383, 23.018], [6.568, 10.428, 21.318], [9.932, 2.535, 21.23], [6.432, 5.234, 21.373], [9.985, 9.296, 19.723], [2.781, 2.562, 21.323], [2.96, 8.79, 25.029], [2.942, 5.362, 21.342], [4.47, 1.759, 20.837], [10.007, 5.215, 21.407], [6.46, 6.351, 24.977], [6.617, 9.204, 17.353], [6.46, 8.792, 25.034], [2.863, 9.379, 19.54], [6.465, 10.226, 23.507], [8.218, 1.135, 23.022], [1.179, 1.466, 21.016], [8.199, 6.708, 20.898], [6.458, 4.977, 23.504], [10.056, 7.749, 21.103], [9.957, 3.544, 25.031], [2.96, 1.101, 24.971], [8.211, 7.64, 24.605], [2.958, 3.542, 25.029], [1.133, 10.635, 19.372], [9.995, 10.483, 21.388], [1.212, 9.11, 23.207], [9.956, 6.352, 24.973], [2.963, 10.226, 23.504], [2.904, 2.132, 13.488], [2.882, 5.931, 17.756], [10.2, 10.002, 14.923], [8.412, 10.554, 19.374], [6.022, 0.896, 18.95], [4.14, 0.716, 14.268], [4.289, 7.558, 16.11], [5.192, 1.734, 12.678], [1.339, 4.97, 14.289], [10.368, 2.886, 15.49], [1.462, 0.963, 16.415], [2.109, 1.73, 18.019], [3.103, 7.773, 20.769], [6.414, 1.551, 17.294], [2.894, 9.579, 17.321], [7.826, 8.372, 14.633], [2.998, 10.455, 21.301], [1.155, 9.643, 16.0], [0.841, 5.111, 16.591], [4.724, 9.137, 16.765], [8.245, 5.288, 19.492], [1.47, 7.64, 16.124], [6.423, 2.545, 21.146], [4.876, 0.893, 16.352], [8.288, 8.11, 19.381], [8.503, 9.035, 16.532], [6.314, 7.742, 20.883], [9.662, 6.365, 12.348], [9.242, 1.4, 14.707], [8.117, 6.311, 13.822], [0.531, 6.73, 17.639], [4.36, 4.891, 15.948], [2.546, 9.611, 14.457], [1.118, 5.318, 12.236], [4.207, 4.656, 17.799], [7.222, 1.921, 12.168]]}, "run_times": ["melt and quench of 2 cells with the learned potential PET-MAD, 64 runs (180 atoms): 2,372 to 5,645 s each on 4 vCPUs (AMD EPYC, Intel Xeon).", "r²SCAN relaxation, 128 runs (180 atoms): 135 to 1,018 s each on 16 vCPUs (AMD EPYC, Intel Xeon).", "HSE06 single point, 4 runs (180 atoms): 771 to 895 s each on 16 vCPUs (AMD EPYC)."]}